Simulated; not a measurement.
{"formula": "Zr2Pd5Pt", "space_group": "Pbam", "property": "orbital make-up of the electronic states", "method": {"name": "r²SCAN, with Löwdin's projections of the states", "program": "our DFT code", "known_error": "In our tests on 61 crystals, our DFT code and VASP agreed within 0.05 eV on a centre and 1 point on a share nine times in ten, but another choice of orbitals often changes a share by 10 to 60% of itself, and typically moves a centre by 0.1 eV, or by 0.3 for an early metal's d and 0.7 for a metal's p."}, "notes": ["Our DFT code projects the states on free atoms' orbitals, made orthogonal by Löwdin's method, and our own script averages over energy, so counts and shares are approximate.", "A shell's centre is the mean energy of the middle 80% of its filled states, over all its element's atoms, and its marks are the means around their 10% and 90% points. Its count includes its share of the bonds, so a formally empty shell has one too.", "Energies are from the Fermi level, and states are counted down to −12 eV, or −17 for Zr 4d. A shell may have gaps between its marks, so its centre is a mean and needn't be a level. Weight in a distant band can pull a mark far out, and the centre too.", "Densities of states are of both spins, and are converged to about 5%, except beside narrow peaks and in dips. Those at the Fermi level are averaged over about 0.1 eV, so beside a steep edge they take in its tail.", "The rest of the states lies in shells that aren't named, such as most elements' outer s, or in no orbital, as between the atoms. Most metals' empty p shells aren't projected on, so their neighbours' counts and shares take in part of that weight.", "These states are calculated without spin–orbit coupling, which would split Pt 5d."], "values": {"filled_shells": {"Zr 4d": {"electrons_per_atom": 2.8, "centre_eV": -4.25, "lower_mark_eV": -6.4, "upper_mark_eV": -1.6}, "Pd 4d": {"electrons_per_atom": 9.2, "centre_eV": -4.25, "lower_mark_eV": -6.0, "upper_mark_eV": -2.4}, "Pt 5d": {"electrons_per_atom": 9.0, "centre_eV": -4.53, "lower_mark_eV": -6.3, "upper_mark_eV": -2.3}}, "states_at_the_fermi_level_per_eV_per_atom": 0.23, "mean_states_per_eV_per_atom_in_ranges_from_the_fermi_level": {"−1.5 to 0 eV": 0.11, "−0.3 to 0 eV": 0.08, "0 to 0.3 eV": 0.91, "0 to 1.5 eV": 1.19}, "shares_at_the_fermi_level_percent": {"Zr 4d": 59, "Pd 4d": 15, "Pt 5d": 2, "the rest": 24}, "states_at_the_fermi_level_per_eV_per_atom_of_its_element": {"Zr 4d": 0.54, "Pd 4d": 0.054, "Pt 5d": 0.042}}, "structure": {"cell": {"a": 5.669, "b": 11.343, "c": 3.987}, "sites": [["Zr", "4g", 0.2458, 0.3758, 0], ["Pd", "2b", 0, 0, 0.5], ["Pd", "4g", 0.2464, 0.1259, 0], ["Pd", "4h", 0.0036, 0.7498, 0.5], ["Pt", "2d", 0, 0.5, 0.5]], "relaxed_in": "r²SCAN", "starting_structure": "a calculated one from the Alexandria database"}, "ground_state": {"method": "r²SCAN", "program": "our DFT code", "energy_above_hull_meV_per_atom": 16, "magnetic_order": "none"}, "notes_on_the_results": {"notes": ["Within 1.5 eV of the Fermi level the density of states, per eV and atom and averaged over about 0.1 eV, is highest (2.23) at +0.40 eV. It stays above half of that from +0.18 to +1.03 eV. Within 1.5 eV of the Fermi level it is lowest (0.037) at −0.30 eV."]}, "run_times": {"this_property": ["Our DFT code, r²SCAN single point with density of states (16 atoms, 162 k-points, 1,224-point k-mesh for the density of states): 62 s on 16 vCPUs (Intel Xeon)."]}}